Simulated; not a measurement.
{"formula": "CsRu(SO4)2", "space_group": "R-3", "property": "Mössbauer parameters", "of": {"nucleus": "99Ru"}, "method": {"name": "r²SCAN", "program": "dft", "known_error": "In our tests its isomer shifts missed 11 measured ones by 0.06 mm/s on average, of a range of 1.9."}, "notes": ["The parameters are for atoms at rest. Velocities are for the γ ray of 89.4 keV. The coupling is eQVzz, for the excited level's tabulated quadrupole moment Q of +231 mb (Stone, IAEA, INDC(NDS)-0833, 2021).", "The hyperfine field rests on the calculated magnetic order, leaves out its orbital and dipolar parts, which can be as large, and isn't given as a value. In our tests on two oxides, with parallel spins, it was 0.9 and 2.9 times the measured one.", "The isomer shift is against Ru metal, from the density at the nucleus by a straight line that is fitted to the measured shifts of 11 sites. Four of those are complex ions, which we calculated in salts of our own choice. We haven't compared this nucleus's calculated couplings with measured ones.", "The gradients are those of the magnetic state, whose order, uneven filling of the orbitals or slight distortion can give a site a gradient or an asymmetry that the structure's symmetry forbids.", "The gradient at Ru depends on how its open d shell is filled, which spin–orbit coupling, left out here, can change. In our tests on four salts of Fe with nearly degenerate d orbitals, the splittings were mostly 1.6 to 3 times too large.", "The remaining notes are on the crystal's structure and ground state.", "r²SCAN can choose the wrong magnetic order, or give one to a crystal that really has none."], "caution": "The crystal's structure or ground state is in some doubt; see the notes after the results.", "structure": {"cell": {"a": 4.823, "c": 26.858}, "sites": [["Cs", "3a", 0, 0, 0], ["Ru", "3b", 0, 0, 0.5], ["S", "6c", 0, 0, 0.2298], ["O", "6c", 0, 0, 0.284], ["O", "18f", 0.0192, 0.3019, 0.2117]], "relaxed_in": "r²SCAN", "starting_structure": "a calculated one, made by putting other elements into a structure from the Materials Project or the Crystallography Open Database and relaxing it with the learned potential PET-OMat"}, "values": {"sites": {"Ru": {"isomer_shift_mm_per_s": -0.73, "quadrupole_coupling_mm_per_s": 1.37, "Vzz_1e21_V_per_m2": 17.6, "asymmetry": 0.0, "Vzz_axis": "along c", "contact_hyperfine_field_T": null}}}, "ground_state": {"method": "r²SCAN", "program": "dft", "energy_above_hull_meV_per_atom": 0, "magnetic_order": "antiferromagnetic", "kind_of_order_is_decided_in_this_method": false}, "notes_on_the_results": {"notes": ["At Ru the calculation gives a contact hyperfine field of size 23.2 T.", "By Löwdin's projections, Ru's d orbitals hold 6.37 electrons, and dxy + dx²−y² − (dxz + dyz)/2 − dz² is +0.57, with z along the axis of Vzz. These counts move charge from anions to cations, so they compare only between sites with like neighbours, and to about 0.03 electron. A positive imbalance makes Vzz more positive, but uneven p orbitals, which aren't counted, often outweigh it.", "The remaining notes are on the crystal's structure and ground state.", "The magnetic order is undecided, since the lowest states are too close to rank with confidence.", "The gap depends on the order: in r²SCAN and on the same k-points, another state, with a net moment of 1.0 μB per formula unit, has a gap that is 0.13 eV narrower.", "Without a U, the gap in r²SCAN of a compound with moments on an open d shell can be several times too narrow.", "The ground state leaves out spin–orbit coupling, which is strong on Ru, and can change or remove the moments, and with them the order and any gap."]}, "run_times": {"this_property": ["r²SCAN single point with electric field gradients (24 atoms, 128 k-points, spin-polarised): 43 s on 16 vCPUs (Intel Xeon).", "r²SCAN single point (24 atoms, 128 k-points, spin-polarised): 67 s on 16 vCPUs (Intel Xeon).", "Together these used 29 vCPU-minutes."]}}